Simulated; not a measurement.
{"formula": "IrO2", "space_group": "P4_2/mnm", "property": "relaxed structure and ground state", "method": {"name": "rVV10", "program": "VASP 6.6.1", "in_general": "The crystal is relaxed with density functional theory in VASP, a plane-wave PAW code, using rVV10, a nonlocal van der Waals functional, with spin. DFT starts from a learned potential's guess (PET-MAD or PET-OMat) where that lies near the starting structure, and from the starting structure too where the guess goes far. A few collinear magnetic orders are tried wherever a moment survives, and the relaxation keeps the starting symmetry unless such an order lowers it. All this is at 0 K, for perfectly ordered crystals, without zero-point energy, spin–orbit coupling or a Hubbard U. VASP gives the energies, forces and stresses, and our own optimiser moves the atoms and the cell, with the stress corrected for the finite cutoff."}, "values": {"volume_Å3_per_atom": 11.13, "density_g_per_cm3": 11.15, "formation_energy_eV_per_atom": -1.01, "band_gap_eV": 0.0, "magnetic_order": "none"}, "structure": {"cell": {"a": 4.556, "c": 3.217}, "sites": [["Ir", "2a", 0, 0, 0], ["O", "4f", 0.3085, 0.3085, 0]], "relaxed_in": "rVV10", "starting_structure": "a measured one from the Crystallography Open Database", "before_relaxation": {"space_group": "P4_2/mnm", "cell": {"a": 4.505, "c": 3.159}, "sites": [["Ir", "2a", 0, 0, 0], ["O", "4f", 0.3077, 0.3077, 0]]}}, "measured": ["Measured at an unlisted temperature: a = 4.505 Å and c = 3.159 Å (Bolzan et al., Acta Crystallographica B, 1997; COD 2101854). The relaxed volume is 4.2% larger. In the measured cell, the relaxed fractional coordinates put every atom within 0.01 Å of its measured place."], "notes_on_the_results": {"notes": ["Relaxed IrO₂: space group P4_2/mnm, 6 atoms in the primitive cell, 11.13 Å³ per atom, 11.15 g/cm³", "Neighbours: Ir has 6 O (2 at 1.99 and 4 at 2.03 Å) [IrO₆ octahedron, angles 75 to 105°]. O has 3 Ir (1 at 1.99 and 2 at 2.03 Å). The shortest Ir–Ir distance is 3.22 Å.", "Formation energy: −1.010 eV per atom, from fcc Ir (space group Fm-3m) and O₂ molecules.", "Magnetism: no moments. No lower state came from starting with parallel or opposed spins.", "Band gap (rVV10): none, so it is a metal. The density of states at the Fermi level, averaged over about 0.1 eV, is 0.52 per eV per atom."]}, "run_times": {"this_calculation": ["VASP, rVV10 single point, 10 runs: from 18 s (6 atoms, 192 k-points, light settings) to 2.1 min (12 atoms, 96 k-points, spin-polarised, light settings) on 16 vCPUs, summing to 9.1 min.", "The learned potential PET-OMat, finite-difference Hessian to precondition DFT's relaxation (6 atoms): 8 s on 4 vCPUs (AMD EPYC).", "VASP, rVV10 relaxation (6 atoms, 300 k-points, 3 steps): 70 s on 16 vCPUs (Intel Xeon).", "VASP, rVV10 single point with band energies (6 atoms, 648 k-points, bands at 176 k-points): 46 s on 16 vCPUs (AMD EPYC).", "Together these used 3.0 vCPU-hours."]}}